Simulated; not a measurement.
{"formula": "TbCoO3", "space_group": "Pnma", "property": "refractive index and optical absorption", "method": {"name": "r²SCAN+U by independent particles, moved to HSE06's gap, without excitons, local fields, phonons or spin–orbit coupling", "program": "our DFT code"}, "notes": ["The 4f electrons of Tb are held in the core, so every transition from or to them is missing, and the real crystal can absorb light below these onsets.", "The onsets share the error of HSE06's gap. In our tests on eight compounds of Cr, Fe, Co or Ni without moments, HSE06's gap was always wider than the measured one, by 0.5 to 2.3 eV, about as much as it lay above plain r²SCAN's.", "Coordinates of k are in the reciprocal axes of the conventional cell.", "The remaining notes are on the crystal's structure and ground state.", "Tb is calculated as trivalent, with its 4f electrons held in the core, so their moment and levels are left out. Its PAW file is pslibrary's, regenerated with an added f projector that was set by agreement with VASP.", "Tb's filled 4f level can really lie above the anions' bands, and narrow the gap greatly.", "In a compound of low-spin Fe, Co or Ni without moments, the gap in r²SCAN+U can be too wide as well as too narrow."], "caution": "Some of these results are doubtful; see the notes after them.", "values": {"refractive_index_at_long_wavelengths": 2.35, "electronic_permittivity": 5.53, "refractive_index_at_589_nm": 2.48, "refractive_index_at_589_nm_by_polarisation": {"along a": 2.52, "along b": 2.46, "along c": 2.47}, "birefringence_at_long_wavelengths": 0.045, "birefringence_at_589_nm": 0.056, "abbe_number": 12, "onset_of_direct_absorption_at_1_per_μm_eV": 3.24, "onset_above_band_gap_eV": 0.12, "onset_of_direct_absorption_at_10_per_μm_eV": 3.45, "direct_absorption_at_589_nm_per_μm": 0, "efficiency_of_an_ideal_solar_cell_0.5_μm_thick_by_direct_absorption_percent": 2.6}, "structure": {"cell": {"a": 5.398, "b": 7.393, "c": 5.161}, "sites": [["Tb", "4c", 0.0655, 0.25, 0.4832], ["Co", "4a", 0, 0, 0], ["O", "4c", 0.4773, 0.25, 0.5923], ["O", "8d", 0.202, 0.5472, 0.6979]], "relaxed_in": "r²SCAN+U (U = 2.3 eV on Co)", "starting_structure": "a measured one from the Crystallography Open Database"}, "ground_state": {"method": "r²SCAN+U", "program": "our DFT code", "energy_above_hull_meV_per_atom": 0, "magnetic_order_without_4f_moments": "none"}, "notes_on_the_results": {"notes": ["The shift to HSE06's gap, of 1.24 eV, is probably set by d or f levels. It would then be false for the other transitions, and this spectrum far from the real one.", "Every transition is moved up by 1.24 eV, which makes the least direct gap 3.14 eV, as in HSE06. That is also its band gap, to within 0.02 eV.", "The transition across r²SCAN+U's least direct gap, at a point near k = (0, 0.17, 0), is weak: its Kane energy 2|p|²/m is 0.03 eV, as a mean over polarisations (0.00 along a, 0.00 along b and 0.09 along c). The first transition at that point whose mean Kane energy is 1 eV or more lies 0.55 eV higher.", "The polarisations' onsets lie close together: their spread, from where one reaches 1 per μm to where all do, is 0.07 eV.", "Up to 10 eV, the mean ε₂, smoothed, has peaks of 6.1 at 4.3 eV and 4.3 at 7.3 eV.", "Sunlight (AM1.5G) offers 1.3 mA/cm² above the band gap of 3.12 eV, of which a film 500 nm thick on a mirror, with no reflection at its front, absorbs 1.0. With only the radiative loss of a perfect absorber with that gap, a film's efficiency would be 2.6%.", "If this gap lies between the filled and the empty d levels of Co, HSE06 may overstate it, since in pyrite it sets such levels over 1 eV farther apart than GW does (Zhang and Jiang, 2021, Front. Chem. 9, 747972). The onsets would then be too high, and the index too low.", "The remaining notes are on the crystal's structure and ground state.", "Learned potentials relaxed some other structures of this formula and put them higher, and DFT didn't calculate them, so one may still be lower."], "on_the_method": {"known_error": "In our test on pyrite, in which so large a shift was set by d levels, this method put the edge of absorption over 1 eV too high."}}, "run_times": {"this_property": ["Our DFT code, HSE06 single point with band energies (20 atoms, 54 k-points, bands at 11 k-points): 4.5 min on 16 vCPUs (AMD EPYC).", "Our DFT code, r²SCAN+U single point with independent-particle optics, 2 runs (20 atoms, 200 k-points): 45 s (1 k-point for the optics, 67 empty bands) and 13 min (90 empty bands) on 4 vCPUs (AMD EPYC).", "Together these used 2.1 vCPU-hours."]}}